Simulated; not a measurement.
{"formula": "Na5Br4Cl", "space_group": "Immm", "property": "spin–orbit splittings at the band edges", "method": {"name": "r²SCAN with spin–orbit coupling", "program": "dft", "known_error": "In our tests on 11 semiconductors with no atom heavier than tellurium, r²SCAN's split-off energies were typically 5% under the measured ones (in Carrier and Wei, arXiv:cond-mat/0403409), while its gaps are usually too narrow, and its spin splittings have had only one test against measurement (Sakano et al., arXiv:1205.3005)."}, "notes": ["The bands, and so the gap, were made self-consistent with spin–orbit coupling, with no atom moved.", "The crystal has an inversion, which with time reversal keeps every level twofold, so no band's spins are split.", "The remaining notes are on the crystal's structure and ground state.", "The gap of a halide in r²SCAN+rVV10 is typically 25 to 35% too narrow, by our tests."], "structure": {"cell": {"a": 4.122, "b": 5.841, "c": 20.634}, "sites": [["Na", "2a", 0, 0, 0], ["Na", "4i", 0, 0, 0.2013], ["Na", "4i", 0, 0, 0.4061], ["Br", "4j", 0.5, 0, 0.0991], ["Br", "4j", 0.5, 0, 0.3025], ["Cl", "2d", 0.5, 0, 0.5]], "relaxed_in": "r²SCAN+rVV10", "starting_structure": "a calculated one from the Alexandria database"}, "values": {"r²SCAN_gap_without_the_coupling_eV": 5.1, "r²SCAN_gap_with_the_coupling_eV": 4.98, "valence_top_at": "Γ", "conduction_bottom_at": "Γ", "valence_spin_splitting_meV": 0, "valence_spin_splitting_coefficient_α_eV_Å": 0, "conduction_spin_splitting_meV": 0, "conduction_spin_splitting_coefficient_α_eV_Å": 0}, "ground_state": {"method": "r²SCAN+rVV10", "program": "dft", "energy_above_hull_meV_per_atom": 5, "magnetic_order": "none"}, "notes_on_the_results": {"notes": ["Without the coupling, neither edge is a threefold level that lies clear of the other bands, so no split-off energy is given."]}, "run_times": {"this_property": ["r²SCAN single point, 2 runs (10 atoms): 6 s (40 k-points) and 14 s (160 k-points) on 4 vCPUs.", "r²SCAN single point with band energies, 2 runs (10 atoms, 40 k-points): 9 s (bands at 8 k-points) and 10 s (bands at 60 k-points) on 4 vCPUs.", "r²SCAN+SOC single point with band energies (10 atoms, 40 k-points, with a search for the band edges over many further k-points): 8 s on 16 vCPUs (AMD EPYC).", "Together these used 4.7 vCPU-minutes."]}}